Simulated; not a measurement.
{"formula": "Sr2GeO4", "space_group": "P2_1/m", "property": "electric field gradients and quadrupole couplings", "method": {"name": "r²SCAN", "program": "dft", "known_error": "In our tests on 74 crystals, 83 quadrupole couplings of various elements lay typically 10% from the measured ones, and within 25% four times in five, though small ones can be far off."}, "notes": ["The gradients are for atoms at rest. Vzz is the tensor's principal value of largest size. A coupling is the size of eQVzz/h, for the isotope's tabulated quadrupole moment Q (Stone, IAEA, INDC(NDS)-0833, 2021). A site's number counts its element's sites in the structure's order.", "The remaining notes are on the crystal's structure and ground state.", "The gap in r²SCAN is typically 20 to 30% too narrow, by our tests."], "caution": "Some of these results are doubtful; see the notes after them.", "values": {"sites": {"Sr1": {"Vzz_1e21_V_per_m2": -8.35, "asymmetry": 0.24, "isotope": "87Sr", "quadrupole_coupling_size_MHz": 61.6, "highest_NQR_line_MHz": 10.2}, "Sr2": {"Vzz_1e21_V_per_m2": -5.21, "asymmetry": 0.83, "isotope": "87Sr", "quadrupole_coupling_size_MHz": 38.5, "highest_NQR_line_MHz": 6.03}, "Ge": {"Vzz_1e21_V_per_m2": 2.21, "asymmetry": 0.87, "isotope": "73Ge", "quadrupole_coupling_size_MHz": 10.5, "highest_NQR_line_MHz": 1.63}, "O1": {"Vzz_1e21_V_per_m2": 8.48, "asymmetry": 0.34, "Vzz_axis": "towards a neighbouring Ge", "isotope": "17O", "quadrupole_coupling_size_MHz": 5.25, "highest_NQR_line_MHz": 1.54}, "O2": {"Vzz_1e21_V_per_m2": 8.17, "asymmetry": 0.08, "Vzz_axis": "towards a neighbouring Ge", "isotope": "17O", "quadrupole_coupling_size_MHz": 5.06, "highest_NQR_line_MHz": 1.52}, "O3": {"Vzz_1e21_V_per_m2": 7.52, "asymmetry": 0.17, "Vzz_axis": "towards a neighbouring Ge", "isotope": "17O", "quadrupole_coupling_size_MHz": 4.66, "highest_NQR_line_MHz": 1.39}}}, "structure": {"cell": {"a": 5.731, "b": 5.858, "c": 6.951, "beta": 109.32}, "sites": [["Sr", "2e", 0.1838, 0.25, 0.0312], ["Sr", "2e", 0.2893, 0.25, 0.5703], ["Ge", "2e", 0.7483, 0.25, 0.2015], ["O", "2e", 0.5494, 0.25, 0.3467], ["O", "2e", 0.5825, 0.25, 0.938], ["O", "4f", 0.0442, 0.5176, 0.7417]], "relaxed_in": "r²SCAN", "starting_structure": "a calculated one from the Open Quantum Materials Database"}, "ground_state": {"method": "r²SCAN", "program": "dft", "energy_above_hull_meV_per_atom": 71, "magnetic_order": "none"}, "notes_on_the_results": {"notes": ["By Löwdin's projections, O1's p orbital along the axis of Vzz holds 1.54 electrons, and the two across it 1.75 each on average; O2's p orbital along the axis of Vzz holds 1.54 electrons, and the two across it 1.75 each on average; O3's p orbital along the axis of Vzz holds 1.55 electrons, and the two across it 1.74 each on average. These counts move charge from anions to cations, so they compare only between sites with like neighbours, and to about 0.03 electron. In our tests such counts followed large changes of a gradient, but not always those of about 10%.", "Where the asymmetry is near 1, Vzz's sign and axis say little.", "The remaining notes are on the crystal's structure and ground state.", "The crystal lies 71 meV per atom above another structure of this formula, one from the Materials Project in space group Pna2_1."]}, "run_times": {"this_property": ["r²SCAN single point with electric field gradients (14 atoms, 200 k-points): 7 s on 16 vCPUs (AMD EPYC).", "r²SCAN single point (14 atoms, 200 k-points): 9 s on 16 vCPUs (AMD EPYC).", "Together these used 4.3 vCPU-minutes."]}}